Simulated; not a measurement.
{"series": "Ga on Mo's site in different crystals", "what_changes": "the host, in order of its band gap", "about": "These values are gathered from the members' own records, and the series may have further members that aren't given here. A pair of members is compared in the methods that have both. The methods disagree on it if two put it in opposite orders, each by more than any stated margin, and it's otherwise too close to tell if one is within that margin. Signs are counted likewise. A percentage is null where the mean size is within the margin. Agreement between methods doesn't show that they're right.", "quantities": [{"quantity": "the acceptor level, at which it turns negative, in eV above the valence-band top", "methods_and_checks": ["Each member is one guest atom in a supercell at one k-point, corrected for the cell's size, and usually by a larger cell in r²SCAN, which in narrow gaps has four. With VASP its structures were searched for in PBEsol and relaxed in r²SCAN, with rVV10 where that is named. The hybrids HSE06 and DD-RSH-CAM, in our DFT code, start mainly from those and from each other's, and r²SCAN's levels are set against HSE06's band edges, so the three aren't independent. Spin–orbit coupling is left out. Where an element has several sites, members may be on different ones. A value that isn't settled is left out, and the members' own records have further doubts. On 104 measured levels r²SCAN was 14% of the gap off on average, which passed our mark. It missed on 3d metals on a site and in Ge. On 105 measured levels HSE06 was 13% of the gap off on average, which passed our mark. It missed on 3d metals on a site, on interstitials and in Ge. On 98 measured levels DD-RSH-CAM was 16% of the gap off on average, which passed our mark. It missed on 3d metals on a site, on interstitials, in Ge, on single acceptors, on interstitial hydrogen and on 3d metals. The tests of the method as it's run here weren't blind: the calculation, and our rules for which values count, were refined after results on those cases had been seen, though nothing was fitted to them. In earlier blind tests against measurement, all three passed our mark on hydrogen and missed it on single donors, and r²SCAN passed it on 3d metals and missed it on single acceptors. A level in the gap is never negative, so the tally of signs says nothing here."], "members": [{"member": "MoTe2 (P6_3/mmc)", "note": "It isn't settled in HSE06 and DD-RSH-CAM. At a charge of +1 the larger supercell gave no usable energy for its lowest state.", "r²SCAN+rVV10": 0.59}, {"member": "MoSe2 (P6_3/mmc)", "r²SCAN+rVV10": 0.52, "HSE06": 0.48, "DD-RSH-CAM": 0.48}, {"member": "MoS2 (P6_3/mmc)", "r²SCAN+rVV10": 0.43, "HSE06": 0.34, "DD-RSH-CAM": 0.36}, {"member": "MoS2 (R3m)", "r²SCAN+rVV10": 0.39, "HSE06": 0.24, "DD-RSH-CAM": 0.26}], "agreement": {"margin": 0.05, "all methods": {"on_each_member's_sign": {"agree": 3, "disagree": 0}, "on_each_pair's_order": {"agree": 2, "disagree": 0, "too_close_to_tell": 1}}, "HSE06 against r²SCAN+rVV10": {"on_each_member's_sign": {"agree": 3, "disagree": 0}, "on_each_pair's_order": {"agree": 2, "disagree": 0, "too_close_to_tell": 1}, "mean_difference": -0.0933, "mean_absolute_difference_as_percent_of_the_mean_size": 20.9, "mean_absolute_difference_in_changes_between_members_as_percent_of_their_mean_size": 84.6}, "DD-RSH-CAM against r²SCAN+rVV10": {"on_each_member's_sign": {"agree": 3, "disagree": 0}, "on_each_pair's_order": {"agree": 2, "disagree": 0, "too_close_to_tell": 1}, "mean_difference": -0.08, "mean_absolute_difference_as_percent_of_the_mean_size": 17.9, "mean_absolute_difference_in_changes_between_members_as_percent_of_their_mean_size": 69.2}}}, {"quantity": "formation energy from the elements at 0 K, with the Fermi level in mid-gap, in eV", "methods_and_checks": ["The guest comes from its element at 0 K, and any atom that it replaces returns to its own, so no compound limits their chemical potentials. The Fermi level is in the middle of HSE06's gap, and each method has its own lowest charge there. The elements have r²SCAN's structures and magnetic orders in each method, but for weak moments and moves worth under 0.05 eV, and any change that r²SCAN found in a larger supercell is added in each. Unless it's noted otherwise, the r²SCAN and rev-vdW-DF2 values are VASP's, shifted by our DFT code's difference from it on single points in r²SCAN. The HSE06 value comes from the same code and supercells as its levels, with no dispersion forces. The rev-vdW-DF2 value comes from single points in VASP on r²SCAN's structures and spins, at each charge within 0.5 eV of the lowest in r²SCAN. HSE06's and rev-vdW-DF2's formation energies haven't been checked against measurements."], "members": [{"member": "MoTe2 (P6_3/mmc)", "note": "At a charge of +1 the larger supercell gave no usable energy for its lowest state.", "r²SCAN+rVV10": 2.81, "rev-vdW-DF2": 2.69}, {"member": "MoSe2 (P6_3/mmc)", "note": "HSE06's value rests on elemental Mo, and a hybrid is poorly suited to a metal with partly filled d bands.", "r²SCAN+rVV10": 3.73, "HSE06": 3.76, "rev-vdW-DF2": 3.69}, {"member": "MoS2 (P6_3/mmc)", "note": "The charge in mid-gap is −1 in r²SCAN+rVV10, −2 in HSE06, −1 in rev-vdW-DF2. HSE06's value rests on elemental Mo, and a hybrid is poorly suited to a metal with partly filled d bands.", "r²SCAN+rVV10": 4.43, "HSE06": 4.53, "rev-vdW-DF2": 4.41}, {"member": "MoS2 (R3m)", "note": "The charge in mid-gap is −1 in r²SCAN+rVV10, −2 in HSE06, −2 in rev-vdW-DF2. HSE06's value rests on elemental Mo, and a hybrid is poorly suited to a metal with partly filled d bands.", "r²SCAN+rVV10": 4.41, "HSE06": 4.44, "rev-vdW-DF2": 4.42}], "agreement": {"margin": 0.1, "all methods": {"on_each_member's_sign": {"agree": 4, "disagree": 0}, "on_each_pair's_order": {"agree": 5, "disagree": 0, "too_close_to_tell": 1}}, "rev-vdW-DF2 against r²SCAN+rVV10": {"on_each_member's_sign": {"agree": 4, "disagree": 0}, "on_each_pair's_order": {"agree": 5, "disagree": 0, "too_close_to_tell": 1}, "mean_difference": -0.0425, "mean_absolute_difference_as_percent_of_the_mean_size": 1.2, "mean_absolute_difference_in_changes_between_members_as_percent_of_their_mean_size": 7.4}, "HSE06 against r²SCAN+rVV10": {"on_each_member's_sign": {"agree": 3, "disagree": 0}, "on_each_pair's_order": {"agree": 2, "disagree": 0, "too_close_to_tell": 1}, "mean_difference": 0.0533, "mean_absolute_difference_as_percent_of_the_mean_size": 1.3, "mean_absolute_difference_in_changes_between_members_as_percent_of_their_mean_size": 10.0}}}]}